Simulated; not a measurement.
{"formula": "Ca3Ge2Si2", "space_group": "Immm", "property": "electric field gradients and quadrupole couplings", "method": {"name": "r²SCAN", "program": "dft", "known_error": "In our tests on 74 crystals, 83 quadrupole couplings of various elements lay typically 10% from the measured ones, and within 25% four times in five, though small ones can be far off."}, "notes": ["The gradients are for atoms at rest. Vzz is the tensor's principal value of largest size. A coupling is the size of eQVzz/h, for the isotope's tabulated quadrupole moment Q (Stone, IAEA, INDC(NDS)-0833, 2021). A site's number counts its element's sites in the structure's order."], "caution": "Some of these results are doubtful; see the notes after them.", "structure": {"cell": {"a": 3.937, "b": 4.513, "c": 18.009}, "sites": [["Ca", "2a", 0, 0, 0], ["Ca", "4j", 0.5, 0, 0.1826], ["Ge", "4j", 0.5, 0, 0.3533], ["Si", "4i", 0, 0, 0.4343]], "relaxed_in": "r²SCAN", "starting_structure": "a calculated one from the Open Quantum Materials Database"}, "values": {"sites": {"Ca1": {"Vzz_1e21_V_per_m2": -0.99, "asymmetry": 0.14, "Vzz_axis": "along a", "isotope": "43Ca", "quadrupole_coupling_size_MHz": 0.975, "highest_NQR_line_MHz": 0.209}, "Ca2": {"Vzz_1e21_V_per_m2": -0.61, "asymmetry": 0.12, "Vzz_axis": "along a", "isotope": "43Ca", "quadrupole_coupling_size_MHz": 0.601, "highest_NQR_line_MHz": 0.129}, "Ge": {"Vzz_1e21_V_per_m2": -9.78, "asymmetry": 0.09, "isotope": "73Ge", "quadrupole_coupling_size_MHz": 46.3, "highest_NQR_line_MHz": 7.72}, "Si": {"Vzz_1e21_V_per_m2": -3.06, "asymmetry": 0.05}}}, "ground_state": {"method": "r²SCAN", "program": "dft", "energy_above_hull_meV_per_atom": 46, "magnetic_order": "none"}, "notes_on_the_results": {"notes": ["At Ge and Si, a coarser mesh of k-points may change the gradient by up to a quarter, or by 0.04 × 10²¹ V/m² where it is small.", "The remaining notes are on the crystal's structure and ground state.", "Another structure of this formula, one from Alexandria in space group C2/m, lies 6 meV per atom below the crystal."]}, "run_times": {"this_property": ["r²SCAN single point with electric field gradients, 2 runs (7 atoms): 11 s (2,700 k-points) and 16 s (1,296 k-points) on 16 vCPUs."]}}